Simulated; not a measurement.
{"formula": "Sr2PoO4", "space_group": "Pbam", "property": "refractive index and optical absorption", "method": {"name": "r²SCAN with spin–orbit coupling, by independent particles, with the shift that would give HSE06's gap without the coupling, and without excitons, local fields or phonons", "program": "dft", "known_error": "In our tests it missed 15 measured gaps of compounds of Tl, Pb or Bi by 0.4 eV on average, mostly too low, and eight refractive indices were 4% too high."}, "notes": ["Each transition is smeared by 0.1 eV, which limits how well an onset is placed.", "The remaining notes are on the crystal's structure and ground state.", "Rough estimates, from structures that learned potentials relaxed, put some other structures of this formula higher, and DFT didn't calculate them.", "Nearly all the compounds of Po from which the hull is built are copies of like elements' compounds, so a missing competing phase is likelier than usual.", "Without spin–orbit coupling, the gap in r²SCAN of a compound of Pb, Bi or Po can be far wider than the real one, as it is in PbTe and Bi₂Te₃.", "With spin–orbit coupling a gap in r²SCAN is usually too narrow, so it needn't be nearer the real one than the gap without."], "values": {"refractive_index_at_long_wavelengths": 2.22, "electronic_permittivity": 4.95, "refractive_index_at_589_nm": 2.38, "refractive_index_at_589_nm_by_polarisation": {"along a": 2.33, "along b": 2.36, "along c": 2.45}, "birefringence_at_long_wavelengths": 0.122, "birefringence_at_589_nm": 0.117, "abbe_number": null, "onset_of_direct_absorption_at_1_per_μm_eV": 2.52, "onset_above_band_gap_eV": 0.69, "onset_of_direct_absorption_at_10_per_μm_eV": 3.48, "direct_absorption_at_589_nm_per_μm": 0, "efficiency_of_an_ideal_solar_cell_0.5_μm_thick_by_direct_absorption_percent": 8.1}, "structure": {"cell": {"a": 6.177, "b": 10.425, "c": 3.543}, "sites": [["Sr", "4g", 0.0699, 0.3193, 0], ["Po", "2b", 0, 0, 0.5], ["O", "4g", 0.231, 0.0456, 0], ["O", "4h", 0.1397, 0.8035, 0.5]], "relaxed_in": "r²SCAN", "starting_structure": "a guess, made by putting other elements into another crystal's structure, with its cell estimated from like compounds, by learned potentials and a fit to DFT's volumes"}, "ground_state": {"method": "r²SCAN", "program": "dft", "energy_above_hull_meV_per_atom": 0, "magnetic_order": "none"}, "notes_on_the_results": {"notes": ["Every transition is moved up by 0.68 eV, which without the coupling would make the least direct gap 2.89 eV, as in HSE06. The coupling narrows r²SCAN's least direct gap by 0.37 eV, to 1.84 eV, which the shift makes 2.52 eV. It narrows r²SCAN's band gap by 0.37 eV, and the same change turns the 2.20 eV in HSE06 into 1.83 eV.", "Some polarisation reaches 1 per μm at 2.52 eV, and at 2.79 eV all of them do, a spread of 0.27 eV. By axis, it is first reached at 2.52 eV along a, 2.52 eV along b and 2.79 eV along c.", "Up to 10 eV, the mean ε₂, smoothed by 0.1 eV, has peaks of 3.3 at 3.8 eV, 4.4 at 4.5 eV, 5.3 at 5.5 eV and 5.5 at 7.8 eV.", "The mean index rises by 0.2283 from 656 to 486 nm, for an Abbe number of 6.0, which doesn't count, since the crystal absorbs at or near those wavelengths.", "Sunlight (AM1.5G) offers 18.9 mA/cm² above the band gap of 1.83 eV, of which a film 500 nm thick on a mirror, with no reflection at its front, absorbs 5.9 by direct transitions. With only the radiative loss of a perfect absorber with that gap, a film's efficiency would be 8.1%. With so indirect a gap a real film also absorbs with a phonon's help, as silicon does, and could be far more efficient.", "Without the coupling, by the same functional and shift, absorption would reach 1 per μm at 2.89 eV, which is 0.69 eV above its band gap of 2.20 eV; the spread between polarisations would be 1.20 eV; the index at 589 nm would be 2.25; a film's efficiency would be 4.1%."]}, "run_times": {"this_property": ["r²SCAN single point (14 atoms, 48 k-points): 11 s on 4 vCPUs (Intel Xeon).", "HSE06 single point with band energies (14 atoms, 48 k-points, bands at 2 k-points): 54 s on 16 vCPUs (Intel Xeon).", "r²SCAN+SOC single point with band energies (14 atoms, 48 k-points, with a search for the band edges over many further k-points): 5.5 min on 16 vCPUs (Intel Xeon).", "r²SCAN+SOC single point with independent-particle optics (14 atoms, 135 k-points, 3,645-point k-mesh for the optics, 134 empty bands): 60 min on 32 vCPUs (Intel Xeon).", "r²SCAN single point with independent-particle optics (14 atoms, 135 k-points, 3,645-point k-mesh for the optics, 67 empty bands): 6.1 min on 16 vCPUs (Intel Xeon).", "r²SCAN single point with independent-particle optics (14 atoms, 72 k-points, 67 empty bands, k·p interpolation between the k-points): 5.3 min on 4 vCPUs (Intel Xeon).", "Together these used 36 vCPU-hours."]}}